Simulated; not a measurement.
{"formula": "Ca8Cr3N8", "space_group": "C2/m", "property": "electric field gradients and quadrupole couplings", "method": {"name": "r²SCAN", "program": "dft", "known_error": "In our tests on 74 crystals, none a known magnet or with a U, 83 quadrupole couplings lay typically 10% from the measured ones, but small ones can be far off, and in four salts with nearly degenerate d orbitals Fe's Mössbauer splittings were mostly 1.6 to 3 times too large."}, "notes": ["The gradients are for atoms at rest. Vzz is the tensor's principal value of largest size. A coupling is the size of eQVzz/h, for the isotope's tabulated quadrupole moment Q (Stone, IAEA, INDC(NDS)-0833, 2021). A site's number counts its element's sites in the structure's order.", "The gradients are those of the magnetic state, whose order, uneven filling of the orbitals or slight distortion can give a site a gradient or an asymmetry that the structure's symmetry forbids. Where it makes a site's atoms differ, the largest is given. An NQR line leaves out the hyperfine field of that order, which would split it.", "The remaining notes are on the crystal's structure and ground state.", "r²SCAN can give a metal moments that are too large, or that the real one lacks, and can choose the wrong order.", "r²SCAN puts the magnetic metals Cr, Fe and Co too low in energy beside many of their compounds, so this crystal's energy above the hull may be too high."], "caution": "The crystal's structure or ground state is in some doubt; see the notes after the results.", "values": {"sites": {"Ca1": {"Vzz_1e21_V_per_m2": 2.94, "asymmetry": 0.42, "isotope": "43Ca", "quadrupole_coupling_size_MHz": 2.9, "highest_NQR_line_MHz": 0.611}, "Ca2": {"Vzz_1e21_V_per_m2": 3.31, "asymmetry": 0.73, "isotope": "43Ca", "quadrupole_coupling_size_MHz": 3.26, "highest_NQR_line_MHz": 0.659}, "Ca3": {"Vzz_1e21_V_per_m2": 2.89, "asymmetry": 0.51, "isotope": "43Ca", "quadrupole_coupling_size_MHz": 2.86, "highest_NQR_line_MHz": 0.596}, "Ca4": {"Vzz_1e21_V_per_m2": -2.4, "asymmetry": 0.79, "isotope": "43Ca", "quadrupole_coupling_size_MHz": 2.36, "highest_NQR_line_MHz": 0.472}, "Cr1": {"Vzz_1e21_V_per_m2": -17.5, "asymmetry": 0.05, "isotope": "53Cr", "quadrupole_coupling_size_MHz": 63.6, "highest_NQR_line_MHz": 31.8}, "Cr2": {"Vzz_1e21_V_per_m2": 11.8, "asymmetry": 0.24, "isotope": "53Cr", "quadrupole_coupling_size_MHz": 42.8, "highest_NQR_line_MHz": 21.6}, "N1": {"Vzz_1e21_V_per_m2": -3.66, "asymmetry": 0.04, "Vzz_axis": "towards a neighbouring Cr", "isotope": "14N", "quadrupole_coupling_size_MHz": 1.81, "highest_NQR_line_MHz": 1.37}, "N2": {"Vzz_1e21_V_per_m2": 3.68, "asymmetry": 0.43, "Vzz_axis": "along b", "isotope": "14N", "quadrupole_coupling_size_MHz": 1.82, "highest_NQR_line_MHz": 1.56}, "N3": {"Vzz_1e21_V_per_m2": 3.53, "asymmetry": 0.57, "Vzz_axis": "along b", "isotope": "14N", "quadrupole_coupling_size_MHz": 1.74, "highest_NQR_line_MHz": 1.56}, "N4": {"Vzz_1e21_V_per_m2": 3.04, "asymmetry": 0.51, "Vzz_axis": "along b", "isotope": "14N", "quadrupole_coupling_size_MHz": 1.5, "highest_NQR_line_MHz": 1.32}}}, "structure": {"cell": {"a": 17.868, "b": 4.975, "c": 7.206, "beta": 106.92}, "sites": [["Ca", "4i", 0.0957, 0, 0.4576], ["Ca", "4i", 0.1672, 0, 0.9672], ["Ca", "4i", 0.3055, 0, 0.7011], ["Ca", "4i", 0.4706, 0, 0.2395], ["Cr", "2a", 0, 0, 0], ["Cr", "4i", 0.3114, 0, 0.2956], ["N", "4i", 0.0278, 0, 0.7824], ["N", "4i", 0.2198, 0, 0.3286], ["N", "4i", 0.3206, 0, 0.0666], ["N", "4i", 0.3962, 0, 0.4937]], "relaxed_in": "r²SCAN", "starting_structure": "a calculated one from the Alexandria database"}, "ground_state": {"method": "r²SCAN", "program": "dft", "energy_above_hull_meV_per_atom": 57, "magnetic_order": "ferrimagnetic"}, "notes_on_the_results": {"notes": ["By Löwdin's projections, N1's p orbital along the axis of Vzz holds 1.51 electrons, and the two across it 1.37 each on average; N2's p orbital along the axis of Vzz holds 1.30 electrons, and the two across it 1.44 each on average; N3's p orbital along the axis of Vzz holds 1.30 electrons, and the two across it 1.43 each on average. These counts move charge from anions to cations, so they compare only between sites with like neighbours, and to about 0.03 electron. In our tests an imbalance of under 0.2 electron followed the gradient poorly.", "At Ca1, Ca2, Ca3, Ca4, Cr1 and Cr2, a coarser mesh of k-points may change the gradient by up to a quarter, or by 0.04 × 10²¹ V/m² where it is small.", "The remaining notes are on the crystal's structure and ground state.", "Without a U, r²SCAN may turn an insulating nitride with moments into a metal: in our tests HSE06 opened a gap of over 0.3 eV in 12 of 40 such metals."]}, "run_times": {"this_property": ["r²SCAN single point with electric field gradients, 2 runs (19 atoms, spin-polarised): 74 s (336 k-points) and 3.2 min (648 k-points) on 16 vCPUs (AMD EPYC).", "r²SCAN single point (19 atoms, 336 k-points, spin-polarised): 1.7 min on 16 vCPUs (AMD EPYC).", "Together these used 98 vCPU-minutes."]}}